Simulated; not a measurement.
{"formula": "Zn2MnTe3", "space_group": "Cc", "property": "band gap", "method": {"name": "HSE06, without phonons or spin–orbit coupling, but for the values that name the coupling", "program": "dft", "known_error": "In our tests on eight chalcogenides of divalent manganese, HSE06 missed the measured gap by 0.3 eV on average, and was about 1 eV too narrow in the one oxide."}, "notes": ["Whether the gap is direct is judged in the zone of the magnetic cell, which is twice as large as the crystal's primitive cell and folds its bands.", "Excitations within a partly filled d shell can absorb light far below this gap.", "That is with the moments along c, and is only an estimate, since a magnet's band edges may be other states in the two methods.", "The remaining notes are on the crystal's structure and ground state.", "r²SCAN+rVV10 can choose the wrong magnetic order, or give one to a crystal that really has none."], "caution": "The crystal's structure or ground state is in some doubt; see the notes after the results.", "values": {"band_gap_eV": 2.69, "gap_type": "direct", "least_direct_gap_eV": 2.69, "band_gap_with_spin_orbit_eV": 2.5}, "structure": {"cell": {"a": 7.538, "b": 13.063, "c": 7.5, "beta": 109.34}, "sites": [["Zn", "4a", 0, 0.0835, 0], ["Zn", "4a", 0.0001, 0.2474, 0.5004], ["Mn", "4a", 0.0005, 0.4164, 0.9994], ["Te", "4a", 0.1189, 0.0822, 0.3727], ["Te", "4a", 0.1285, 0.2463, 0.8737], ["Te", "4a", 0.1296, 0.4122, 0.3808]], "relaxed_in": "r²SCAN+rVV10", "starting_structure": "a calculated one from the Alexandria database"}, "ground_state": {"method": "r²SCAN+rVV10", "program": "dft", "energy_above_hull_meV_per_atom": 17, "band_gap_eV": 1.93, "band_gap_with_spin_orbit_eV": 1.73, "magnetic_order": "antiferromagnetic"}, "notes_on_the_results": {"notes": ["The gap with spin–orbit coupling is HSE06's, less the 0.19 eV that the coupling takes from the gap in r²SCAN+rVV10 on this structure.", "The remaining notes are on the crystal's structure and ground state.", "The ground state's band edges weren't searched for again with spin–orbit coupling, so its gap with that may be too wide."]}, "run_times": {"this_property": ["HSE06 single point with band energies (24 atoms, 12 k-points, bands at 9 k-points, spin-polarised): 4.2 min on 32 vCPUs (AMD EPYC)."]}}